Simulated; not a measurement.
{"material": "amorphous As₂₆In₁₂Te₆₂", "family": "selector and phase-change alloys", "design": {"base": "Te", "second": "As", "second_percent": 26, "third": "In", "third_percent": 12, "fourth": null, "fourth_percent": 0}, "nominal_atomic_percent": {"As": 26.0, "In": 12.0, "Te": 62.0}, "method": "One cell of this glass, which learned potentials quenched from the melt and DFT then relaxed. One cell's values scatter about the glass's. The melts were cooled under a load, which was chosen to bring six trial glasses near their measured densities. So fast a quench leaves more disorder than a real glass has, and the composition may really crystallise or unmix. VASP then calculated the cells in r²SCAN+rVV10 at one k-point, without spin. A learned potential proposes how the ions follow a strain or a field, and directions in which it slides are pinned. That can leave one cell's modulus a fifth too high. The moduli are Voigt's averages, an upper bound. Neighbours are counted within 0.4 Å of the sum of their covalent radii but not across four-membered rings, and their means are over the atoms. The mean bond length averages each kind of bond's median. The formation energy is from the elements' crystals and molecules, with no correction. The electrons' responses are plain r²SCAN's. The spectrum is of independent electrons on a finer mesh, with the empty bands raised by HSE06's shift. Tauc's line is fitted where α is 100,000 to 400,000 per cm. The index is at 1550 nm, from that spectrum alone. The index leaves out the defects' absorption, below the Tauc gap or under 0.25 eV in r²SCAN. A nearly gapless cell's index can be a fifth from the others'.", "check_against_measurements": {"summary": "Against measurements on chalcogenide films and glasses, this method's mean error, and its root-mean-square error in a change, were: density 3% low and 4% (32 cases, and 1 with no value); Young's modulus 14% low and 20% (32 cases); index 7% high and 11% (18 cases); dielectric constant κ 4% high and 24% (8 cases, and 2 with no value); Tauc gap 22% low and 29% (27 cases). Over amorphous materials of all sorts, they were 1% high and 2% for 50 bond lengths, and 1% high and 13% for 53 coordination numbers. Between like materials the Tauc gap did no better than predicting no change. There were too few cases to judge dielectric constant κ. No formation energy or thermal conductivity was compared.", "properties": {"density": {"bar": "met", "least_change_taken_as_resolved": "10%"}, "Young's modulus": {"bar": "missed, with an error in a change of 20%, against a bar of 13% and 44% for predicting no change", "least_change_taken_as_resolved": "22%"}, "refractive index": {"bar": "missed, with an error in a change of 11%, against a bar of 3.5% and 22% for predicting no change", "least_change_taken_as_resolved": "13%"}, "mean bond length": {"bar": "missed, with an error in a change of 2.7% among films, against a bar of 2% and 22% for predicting no change", "least_change_taken_as_resolved": "4%"}, "mean coordination number": {"bar": "missed, with an error in a change of 13% (15% among films), against a bar of 10% and 69% for predicting no change", "least_change_taken_as_resolved": "17%"}}, "failed": {"Tauc gap, between like materials": "an error in a change of 29%, against a bar of 9% and 24% for predicting no change"}}, "atoms_in_the_cell": {"As": 26, "In": 12, "Te": 62}, "density_g_per_cm3": 5.526, "youngs_modulus_gpa": 20.002, "mean_coordination": 2.78, "mean_bond_length_angstrom": 2.75, "formation_energy_ev_per_atom": -0.015, "bulk_modulus_gpa": 17.295, "shear_modulus_gpa": 7.651, "failures": [], "structure_from_the_learned_potential": {"cubic_cell_side_angstrom": 14.861, "positions_angstrom": {"As": [[7.993, 13.431, 10.293], [10.744, 9.542, 0.853], [8.074, 10.924, 5.314], [2.81, 1.157, 12.262], [6.286, 2.006, 11.546], [8.52, 1.416, 2.132], [12.672, 3.452, 11.331], [2.256, 4.887, 3.868], [10.033, 6.561, 10.908], [5.656, 6.065, 5.393], [1.407, 2.331, 10.654], [11.853, 7.832, 9.688], [1.237, 10.99, 5.616], [14.347, 9.744, 6.954], [9.003, 8.316, 7.586], [7.13, 10.277, 3.096], [7.245, 2.012, 9.235], [9.194, 0.719, 10.121], [7.474, 5.247, 8.6], [1.676, 9.508, 10.136], [9.198, 0.022, 13.89], [8.049, 7.415, 9.661], [14.076, 1.435, 11.422], [8.678, 1.822, 12.256], [4.954, 1.999, 3.486], [4.461, 14.534, 4.248]], "In": [[3.163, 13.603, 0.275], [11.577, 11.64, 7.065], [13.014, 4.068, 4.038], [14.67, 8.404, 1.778], [11.528, 0.316, 5.456], [3.791, 6.982, 1.569], [14.272, 2.841, 7.544], [3.37, 1.287, 8.546], [0.33, 13.792, 7.759], [12.201, 2.659, 0.27], [7.519, 6.992, 0.462], [7.797, 11.11, 14.148]], "Te": [[2.467, 11.619, 13.247], [1.086, 0.548, 14.148], [0.594, 8.028, 12.034], [9.289, 8.761, 13.634], [3.978, 4.545, 13.233], [4.006, 8.388, 10.616], [13.587, 13.253, 5.379], [3.619, 9.531, 2.789], [11.645, 2.995, 6.275], [13.721, 4.381, 13.545], [13.117, 12.211, 2.241], [1.97, 2.593, 2.64], [2.244, 14.207, 10.38], [14.841, 12.897, 13.115], [3.612, 4.166, 8.618], [1.508, 1.243, 6.397], [7.519, 2.078, 4.457], [11.311, 7.016, 7.291], [5.892, 0.105, 8.04], [10.54, 10.152, 4.892], [1.856, 4.922, 11.381], [1.18, 5.983, 1.371], [13.806, 1.795, 2.544], [8.255, 4.622, 13.982], [5.915, 14.15, 14.375], [8.19, 5.669, 6.079], [10.236, 9.969, 9.364], [9.803, 3.698, 1.478], [6.305, 4.932, 11.709], [6.806, 10.788, 8.235], [6.18, 13.346, 2.693], [8.298, 7.883, 3.011], [0.959, 7.939, 8.132], [0.736, 10.985, 1.883], [9.402, 12.693, 12.359], [5.383, 10.768, 10.688], [2.28, 8.589, 5.06], [5.607, 2.448, 0.929], [5.708, 14.084, 11.446], [13.141, 8.174, 4.078], [11.756, 0.456, 13.43], [2.304, 13.956, 2.946], [8.962, 11.711, 1.773], [9.832, 13.88, 7.327], [12.764, 7.939, 14.55], [13.467, 9.935, 12.666], [10.938, 0.235, 2.717], [2.671, 12.095, 7.503], [4.88, 9.605, 6.602], [14.006, 4.912, 9.56], [8.015, 13.538, 4.96], [5.07, 7.785, 14.005], [5.704, 4.979, 2.3], [13.144, 0.558, 9.142], [4.862, 7.077, 7.726], [5.142, 10.511, 14.626], [4.363, 3.791, 5.911], [11.751, 11.787, 14.691], [9.736, 4.301, 9.602], [13.775, 11.381, 8.949], [0.258, 5.134, 5.586], [11.658, 6.192, 2.828]]}}, "structure_relaxed_by_dft": {"cubic_cell_side_angstrom": 15.003, "positions_angstrom": {"As": [[7.74, 13.631, 10.522], [10.85, 9.593, 0.681], [8.262, 10.94, 5.285], [3.072, 1.863, 12.315], [6.413, 2.043, 11.821], [8.778, 1.411, 2.069], [12.782, 3.427, 11.577], [2.124, 4.983, 4.037], [10.237, 6.579, 10.955], [5.754, 6.088, 5.593], [1.34, 2.448, 10.619], [12.034, 7.818, 9.633], [1.23, 10.968, 5.727], [14.505, 9.712, 7.1], [9.126, 8.307, 7.635], [7.343, 10.228, 3.05], [7.272, 2.034, 9.417], [9.189, 0.633, 10.198], [7.646, 5.177, 8.749], [1.768, 9.832, 10.252], [9.313, 0.101, 14.023], [8.198, 7.404, 9.762], [14.292, 1.462, 11.639], [8.87, 1.869, 12.317], [5.049, 2.04, 3.43], [4.339, 14.721, 4.109]], "In": [[3.059, 14.011, 0.094], [11.781, 11.645, 7.036], [13.098, 4.038, 4.282], [14.652, 8.337, 1.684], [11.608, 0.172, 5.595], [3.708, 7.061, 1.578], [14.461, 2.72, 7.732], [3.493, 1.305, 8.437], [0.399, 13.855, 8.036], [12.384, 2.639, 0.315], [7.501, 7.089, 0.483], [7.812, 11.171, 14.273]], "Te": [[2.566, 11.884, 13.243], [1.662, 1.351, 14.4], [0.787, 8.46, 12.367], [9.29, 8.827, 13.672], [3.626, 4.564, 13.151], [4.133, 8.709, 10.756], [13.76, 13.366, 5.545], [3.661, 9.508, 2.955], [11.764, 2.838, 6.474], [13.905, 4.418, 13.758], [13.307, 12.192, 2.053], [1.821, 2.623, 2.999], [2.157, 14.693, 10.407], [0.063, 12.76, 12.467], [3.544, 4.174, 8.637], [1.497, 1.077, 6.442], [7.551, 2.004, 4.366], [11.384, 6.911, 7.287], [6.048, 0.177, 8.035], [10.729, 10.226, 4.813], [1.546, 5.242, 11.261], [1.146, 5.947, 1.377], [14.007, 1.841, 2.671], [7.961, 4.78, 13.891], [5.981, 14.228, 14.949], [8.266, 5.499, 6.17], [10.415, 9.957, 9.308], [9.944, 3.717, 1.369], [6.058, 5.388, 11.909], [7.089, 10.788, 8.226], [6.037, 13.267, 2.798], [8.634, 7.937, 2.937], [1.067, 8.06, 8.429], [0.684, 10.921, 1.567], [9.334, 12.89, 12.5], [5.822, 10.852, 10.778], [2.372, 8.597, 5.266], [5.739, 2.718, 0.92], [5.674, 14.511, 11.903], [13.298, 8.104, 4.086], [11.9, 0.427, 13.586], [2.242, 13.921, 2.812], [9.055, 11.826, 1.712], [9.833, 13.762, 7.333], [12.793, 7.913, 14.525], [13.661, 10.218, 12.856], [11.054, 0.154, 2.797], [2.71, 12.068, 7.569], [4.978, 9.639, 6.805], [13.949, 4.913, 9.679], [8.024, 13.569, 4.944], [5.047, 8.037, 14.223], [5.703, 5.147, 2.371], [13.257, 0.56, 9.388], [5.047, 7.097, 7.938], [5.128, 10.762, 14.879], [4.319, 3.823, 5.949], [11.791, 11.917, 14.715], [9.927, 4.293, 9.703], [13.956, 11.387, 9.068], [0.194, 5.155, 5.852], [11.718, 6.082, 2.999]]}}, "run_times": ["melt and quench on a learned NEP in LAMMPS, and an anneal on PET-MAD-S 1.6, 6 runs (100 atoms): 973 to 1,178 s each on 4 vCPUs (AMD EPYC, Intel Xeon).", "r²SCAN+rVV10 relaxation in VASP, 6 runs (100 atoms): 904 to 1,643 s each on 16 vCPUs (AMD EPYC, Intel Xeon).", "r²SCAN response to a field in VASP, 2 runs (100 atoms): 2,010 to 3,789 s each on 16 vCPUs (Intel Xeon).", "r²SCAN+rVV10 force constants in VASP, 2 runs (100 atoms): 1,011 to 1,181 s each on 16 vCPUs (AMD EPYC).", "r²SCAN+rVV10 elastic constants in VASP, 6 runs (100 atoms): 781 to 1,259 s each on 16 vCPUs (AMD EPYC, Intel Xeon).", "HSE06 levels in VASP, 4 runs (100 atoms): 164 to 281 s each on 16 vCPUs (AMD EPYC, Intel Xeon).", "r²SCAN optical spectrum in VASP, 4 runs (100 atoms): 633 to 786 s each on 16 vCPUs (AMD EPYC, Intel Xeon).", "r²SCAN response to a field in VASP, with no result, 2 runs: 69 to 140 s each on 16 vCPUs (AMD EPYC, Intel Xeon)."]}